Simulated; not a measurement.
{"formula": "CoSb3(PO4)6", "space_group": "P1", "property": "Mössbauer parameters", "of": {"nucleus": "121Sb"}, "method": {"name": "r²SCAN", "program": "dft", "known_error": "In our tests its isomer shifts missed 16 measured ones by 0.5 mm/s on average, and its quadrupole couplings missed 83 measured ones of various elements, three of them Sb's, by 10% in the median."}, "notes": ["The parameters are for atoms at rest. Velocities are for the γ ray of 37.13 keV. They are calculated without the U, on the structure and in the magnetic order that r²SCAN+U gave. The coupling is eQVzz, for the ground level's tabulated quadrupole moment Q of −543 mb (Stone, IAEA, INDC(NDS)-0833, 2021). A site's number counts its element's sites in the structure's order.", "The hyperfine field rests on the calculated magnetic order, leaves out its orbital and dipolar parts, and isn't given as a value. At Sb in Pd₂MnSb it was 15% too large (Phys. Rev. C 13, OSTI 7362589).", "The isomer shift is against InSb, from the density at the nucleus by a straight line that is fitted to the measured shifts of 16 sites. In our tests that line put InSb itself at +0.47 mm/s, and not at zero. How well it ranks similar crystals hasn't been tested.", "Spin–orbit coupling is left out, which can move the gradients at and beside Sb. In our tests it moved some heavy elements' by next to nothing, and Bi's in Bi₂Se₃ by over half.", "The gradients are those of the magnetic state, whose order, uneven filling of the orbitals or slight distortion can give a site a gradient or an asymmetry that the structure's symmetry forbids.", "Where the asymmetry is near 1, the signs and Vzz's axis say little.", "The remaining notes are on the crystal's structure and ground state.", "In our tests on oxides, the gap in r²SCAN with a U missed measured ones by 0.5 eV on average, and was about as often too wide as too narrow.", "r²SCAN+U can choose the wrong magnetic order, or give one to a crystal that really has none.", "With a U, an order of the d orbitals can distort a crystal far more than it really does."], "caution": "The crystal's structure or ground state is in some doubt; see the notes after the results.", "values": {"sites": {"Sb1": {"isomer_shift_mm_per_s": 10.27, "quadrupole_coupling_mm_per_s": 0.41, "Vzz_1e21_V_per_m2": -0.95, "asymmetry": 0.89, "Vzz_axis": "at 18° to its shortest bond (to O)", "contact_hyperfine_field_T": null}, "Sb2": {"isomer_shift_mm_per_s": 10.02, "quadrupole_coupling_mm_per_s": 0.58, "Vzz_1e21_V_per_m2": -1.33, "asymmetry": 0.13, "Vzz_axis": "at 45° to its shortest bond (to O)", "contact_hyperfine_field_T": null}, "Sb3": {"isomer_shift_mm_per_s": 9.83, "quadrupole_coupling_mm_per_s": 0.2, "Vzz_1e21_V_per_m2": -0.45, "asymmetry": 0.77, "Vzz_axis": "towards a neighbouring O", "contact_hyperfine_field_T": null}}, "mean_isomer_shift_mm_per_s": 10.04}, "structure": {"cell": {"a": 8.275, "b": 8.282, "c": 8.826, "alpha": 90.08, "beta": 117.94, "gamma": 119.79}, "sites": [["Co", "1a", 0, 0, 0], ["Sb", "1a", 0.0089, 0.5035, 0.5137], ["Sb", "1a", 0.5814, 0.7887, 0.3701], ["Sb", "1a", 0.5914, 0.2934, 0.8877], ["P", "1a", 0.0794, 0.1826, 0.6972], ["P", "1a", 0.0809, 0.3944, 0.1874], ["P", "1a", 0.5049, 0.1086, 0.189], ["P", "1a", 0.5135, 0.8939, 0.6988], ["P", "1a", 0.7943, 0.6829, 0.1884], ["P", "1a", 0.7995, 0.6147, 0.697], ["O", "1a", 0.0182, 0.1887, 0.1507], ["O", "1a", 0.026, 0.1665, 0.8386], ["O", "1a", 0.1082, 0.4589, 0.3665], ["O", "1a", 0.1472, 0.3847, 0.6675], ["O", "1a", 0.2704, 0.1608, 0.7388], ["O", "1a", 0.2833, 0.7571, 0.6709], ["O", "1a", 0.3029, 0.5392, 0.2063], ["O", "1a", 0.3239, 0.1353, 0.1442], ["O", "1a", 0.4451, 0.9054, 0.2095], ["O", "1a", 0.4884, 0.8513, 0.5157], ["O", "1a", 0.562, 0.1243, 0.0426], ["O", "1a", 0.5696, 0.1041, 0.7339], ["O", "1a", 0.609, 0.4794, 0.0427], ["O", "1a", 0.6272, 0.4633, 0.7358], ["O", "1a", 0.6563, 0.6269, 0.5116], ["O", "1a", 0.6685, 0.7624, 0.2059], ["O", "1a", 0.6753, 0.8643, 0.8461], ["O", "1a", 0.7173, 0.2589, 0.3707], ["O", "1a", 0.883, 0.0247, 0.513], ["O", "1a", 0.9106, 0.652, 0.3718], ["O", "1a", 0.9132, 0.5238, 0.673], ["O", "1a", 0.9144, 0.4275, 0.0359], ["O", "1a", 0.9589, 0.8172, 0.1454], ["O", "1a", 0.9718, 0.8091, 0.8392]], "relaxed_in": "r²SCAN+U (U = 2.3 eV on Co)", "starting_structure": "a calculated one from the Materials Project"}, "ground_state": {"method": "r²SCAN+U", "program": "dft", "energy_above_hull_meV_per_atom": 0, "magnetic_order": "ferromagnetic", "kind_of_order_is_decided_in_this_method": false}, "notes_on_the_results": {"notes": ["At Sb1 the calculation gives a contact hyperfine field of +1.7 T, counted as positive along the crystal's net spin moment.", "At Sb2 the calculation gives a contact hyperfine field of −0.8 T, counted as positive along the crystal's net spin moment.", "At Sb3 the calculation gives a contact hyperfine field of −0.4 T, counted as positive along the crystal's net spin moment.", "By Löwdin's projections, Sb1's valence shell holds 0.89 s and 1.65 p electrons, of which the p orbital along the axis of Vzz holds 0.55 electrons, and the two across it 0.55 each on average; Sb2's valence shell holds 0.90 s and 1.65 p electrons, of which the p orbital along the axis of Vzz holds 0.55 electrons, and the two across it 0.55 each on average; Sb3's valence shell holds 0.91 s and 1.65 p electrons, of which the p orbital along the axis of Vzz holds 0.55 electrons, and the two across it 0.55 each on average. These counts move charge from anions to cations, so they compare only between sites with like neighbours, and to about 0.03 electron. In our tests an imbalance of under 0.2 electron followed the gradient poorly. In a few test crystals an s electron was worth about −19 mm/s of shift, and a p electron +1.", "The remaining notes are on the crystal's structure and ground state.", "The crystal's structure is within 0.1 Å of space group R3.", "The crystal's relaxation began in space group R3 with 34 atoms in the primitive cell, and didn't keep that symmetry.", "The magnetic order is undecided, since the lowest states are too close to rank with confidence. The spins lie 8.3 Å or more apart and hardly couple, so they would be paramagnetic at all but the lowest temperatures.", "The electrons with a U may settle in several states, and this is the lowest that a search found in this cell."]}, "run_times": {"this_property": ["r²SCAN single point, 3 runs (34 atoms, spin-polarised): from 73 s (3×3×3 k-mesh) to 5.5 min (108 k-points) on 16 vCPUs (Intel Xeon), summing to 12 min.", "r²SCAN single point with electric field gradients (34 atoms, 108 k-points, spin-polarised): 2.6 min on 16 vCPUs (AMD EPYC).", "Together these used 3.8 vCPU-hours."]}}